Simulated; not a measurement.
{"formula": "AuBe5", "space_group": "F-43m", "property": "optical response and colour of a metal", "method": {"name": "r²SCAN", "program": "dft", "known_error": "In our tests on 21 metals, its reflectance near 633 nm missed the measured one by 4 percentage points in the median, but by 19 to 28 in copper, TiN and AuAl₂, and in an earlier test by 38 in VN."}, "notes": ["The spectrum is that of independent particles, without local fields or spin–orbit coupling. The free electrons' damping isn't calculated, but taken as 0.1 eV. The transitions between bands are smeared by 0.1 eV, and their lifetimes, which would smooth peaks and dips, are left out.", "A reflectance is a flat surface's at normal incidence, and the colour is that of its mirror reflection in daylight. They and ε are means over polarisations. The film is free-standing and has that mean ε, and the sunlight is AM1.5G. The sphere is far smaller than the wavelength, and a value for a range is a mean over photon energy.", "The lowest plasmon is taken as the first energy at which ε₁ rises through zero with an ε₂ under 2, or under 5 if that zero is sharp. The strongest peak of energy loss can lie far higher. Over 8 eV ε₁ often grazes zero, so the plasmon can be many eV wide, and another zero could have counted. Its energy hasn't been tested against measurement."], "structure": {"cell": {"a": 6.099}, "sites": [["Au", "4a", 0, 0, 0], ["Be", "4c", 0.25, 0.25, 0.25], ["Be", "16e", 0.6247, 0.6247, 0.6247]], "relaxed_in": "r²SCAN", "starting_structure": "a measured one from the Crystallography Open Database"}, "values": {"unscreened_plasma_energy_of_free_electrons_eV": 5.84, "lowest_plasmon_eV": 19.57, "interband_onset_eV": 1.0, "reflectance_percent": {"450 nm": 42, "550 nm": 38, "633 nm": 34, "650 nm": 34}, "permittivity_at_633_nm": {"ε1": 9.0, "ε2": 8.3}, "interband_ε2": {"0.5 eV": 0.0, "0.75 eV": 0.0, "1 eV": 1.0, "1.25 eV": 3.6, "1.5 eV": 5.4, "2 eV": 8.1, "3 eV": 15, "5 eV": 11}, "colour_CIELAB": {"L*": 68, "a*": -2, "b*": -5, "C*": 5}, "sunlight_absorbed_by_an_opaque_piece_percent": 52, "daylight_through_a_10_nm_film_percent": 37, "absorption_of_a_small_sphere_in_water_um2_per_um3": {"400 to 700 nm": 8.5, "700 to 1350 nm": 12}, "mean_interband_ε2_from_800_to_2500_nm": 2.0}, "ground_state": {"method": "r²SCAN", "program": "dft", "energy_above_hull_meV_per_atom": 0, "magnetic_order": "none"}, "notes_on_the_results": {"notes": ["The mean ε₁ first rises through zero at 1.33 eV, but with an ε₂ of 5.5 that is too damped to count as a plasmon. The lowest zero that is sharp, or has little loss, is the plasmon at 19.57 eV.", "Up to 8 eV, the mean ε₂ of the transitions between bands has a local peak of 21 at 3.8 eV. It first reaches 1 at 1.00 eV. A clear window, in which it stays under 1 just above the plasmon, is looked for only where the plasmon lies under 5 eV.", "Between 0.5 and 5 eV, a small sphere of it in water absorbs with its most prominent peak at 1.22 eV, where its cross-section for each volume is 25 μm² per μm³ and ε is −3.4 + 5.2i. By 5 eV that cross-section has risen further, to 50. The sphere's plasmon needs ε₁ near −3.5 and a small ε₂."]}, "run_times": {"this_property": ["r²SCAN single point with independent-particle optics (6 atoms, 1,024 k-points, 21 empty bands): 14 s on 4 vCPUs (AMD EPYC)."]}}